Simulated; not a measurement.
{"material": "amorphous Al₀.₈Ta₀.₂O₁.₂₄N₀.₃₁ on 4H-SiC", "family": "amorphous insulators on GaN and silicon carbide", "design": {"channel": "4H-SiC", "host": "Al", "guest": "Ta", "share": 0.2, "nitrogen": 0.2}, "what": "one periodic stack of amorphous Al₀.₈Ta₀.₂O₁.₂₄N₀.₃₁ and 4H-SiC(0001), with two interfaces", "formula": "Al35Ta9C120H24N16O63Si120", "method": "Quenched from the melt with the learned potential PET-MAD, and partly relaxed in r²SCAN with the channel's inner planes held. The barriers use this stack's line-up, HSE06 edges for the channel, and dielectric-dependent PBE0 edges for the vibrating glass. The channel is two mirrored halves, whose backs are capped with hydrogen and face each other across a gap.", "check_against_measurements": {"summary": "Barriers for holes were compared with 18 photoemission values from three groups, mostly of simple oxides on GaN. A change of insulator within one group's values was 0.63 eV off, against 1.03 eV for predicting no change, but among the metal oxides alone it was hardly better than predicting no change. Barriers for electrons failed the same check (1.6 eV off, no better than no change), and oxynitrides, the interface's own dipole and the other properties are unchecked.", "properties": {"barrier for holes": {"bar": "missed, with an error in a change of 0.63 eV, where 0.5 was allowed and predicting no change gives 1.03", "least_change_taken_as_resolved": "0.65 eV"}}, "failed": {"barrier for electrons": "an error in a change of 1.63 eV, against a bar of 0.50 and 1.60 for predicting no change"}}, "known_limit": "Against 12 measured cases on GaN and SiC, ten of this method's conduction edges were within about 0.8 eV, as often high as low. MgO's was about 3 eV too low, and that of an oxide of Al and Ti 1.5 eV too high. So a change in the barrier for electrons between insulators was no better than predicting none.", "caveats": ["By our own rule, a cell is partly crystallised if its cations' strongest Bragg peak is over half a perfect crystal's. Glassy ones have 0.15 to 0.4 of it, and some lie between.", "The hybrid's gaps of these glasses can miss those of real films by about 2 eV either way. Silica's is 9.9 eV against a measured 8.9 (Afanas'ev and Stesmans, 2000), and MgO's barriers on GaN are 2.3 eV for holes and 0.1 for electrons, against a measured 1.2 and 2.8 (Supardan and colleagues, 2019)."], "against_photoemission": "This very pair wasn't compared. In the check's Al₂O₃ on 4H-SiC, the insulator's conduction edge over the channel's valence edge is 0.82 eV below one group's measured value, and the barrier for holes is 0.71 eV above one group's measured value. Nitrogen moves the valence edge, and this design may miss by another amount.", "quench_ps": 13.8, "partly_crystallised": false, "strongest_bragg_peak_of_the_cations": 0.223, "barriers_ev": {"electrons": 0.839, "holes": 1.832}, "r2scan_gap_at_one_k_point_ev": 2.363, "largest_force_left_ev_angstrom": 0.043, "structure_from_learned_potential": {"lattice_angstrom": [[9.228, 5.328, 0.0], [-9.228, 5.328, 0.0], [0.0, 0.0, 44.782]], "sites_fractional": [["Si", 0.9987, 0.5028, 0.6114], ["Si", 0.163, 0.8329, 0.6111], ["Si", 0.0012, 0.0026, 0.6128], ["Si", 0.1678, 0.334, 0.6121], ["Si", 0.3291, 0.6664, 0.6114], ["Si", 0.3338, 0.1699, 0.6139], ["Si", 0.4983, 0.5036, 0.6125], ["Si", 0.6716, 0.8419, 0.6124], ["Si", 0.4984, 0.9975, 0.6139], ["Si", 0.6653, 0.3363, 0.6116], ["Si", 0.8302, 0.6681, 0.6128], ["Si", 0.8351, 0.1727, 0.611], ["C", 0.1662, 0.669, 0.597], ["C", 0.3334, 0.0021, 0.5995], ["C", 0.1674, 0.1676, 0.5983], ["C", 0.3324, 0.5016, 0.5979], ["C", 0.5002, 0.8331, 0.5987], ["C", 0.4987, 0.3362, 0.5983], ["C", 0.6653, 0.6706, 0.5987], ["C", 0.8357, 0.0053, 0.598], ["C", 0.6646, 0.1671, 0.5985], ["C", 0.831, 0.5026, 0.5976], ["C", 0.9972, 0.8344, 0.5979], ["C", 0.0019, 0.336, 0.5975], ["Si", 0.1665, 0.667, 0.5554], ["Si", 0.3336, 0.0008, 0.5565], ["Si", 0.1668, 0.1666, 0.5561], ["Si", 0.3332, 0.5001, 0.5557], ["Si", 0.5001, 0.8332, 0.5561], ["Si", 0.4995, 0.3338, 0.556], ["Si", 0.6663, 0.6673, 0.5561], ["Si", 0.8339, 0.0009, 0.5558], ["Si", 0.6659, 0.1665, 0.5561], ["Si", 0.8328, 0.5007, 0.5558], ["Si", 0.9993, 0.8334, 0.5559], ["Si", 0.0005, 0.3336, 0.5557], ["C", 0.1667, 0.5, 0.5418], ["C", 0.3333, 0.8333, 0.5418], ["C", 0.1667, 1.0, 0.5418], ["C", 0.3333, 0.3333, 0.5418], ["C", 0.5, 0.6667, 0.5418], ["C", 0.5, 0.1667, 0.5418], ["C", 0.6667, 0.5, 0.5418], ["C", 0.8333, 0.8333, 0.5418], ["C", 0.6667, 1.0, 0.5418], ["C", 0.8333, 0.3333, 0.5418], ["C", 0.0, 0.6667, 0.5418], ["C", 0.0, 0.1667, 0.5418], ["Si", 0.1667, 0.5, 0.4995], ["Si", 0.3333, 0.8333, 0.4995], ["Si", 0.1667, 1.0, 0.4995], ["Si", 0.3333, 0.3333, 0.4995], ["Si", 0.5, 0.6667, 0.4995], ["Si", 0.5, 0.1667, 0.4995], ["Si", 0.6667, 0.5, 0.4995], ["Si", 0.8333, 0.8333, 0.4995], ["Si", 0.6667, 1.0, 0.4995], ["Si", 0.8333, 0.3333, 0.4995], ["Si", 0.0, 0.6667, 0.4995], ["Si", 0.0, 0.1667, 0.4995], ["C", 0.1667, 0.6667, 0.4854], ["C", 0.3333, 0.0, 0.4854], ["C", 0.1667, 0.1667, 0.4854], ["C", 0.3333, 0.5, 0.4854], ["C", 0.5, 0.8333, 0.4854], ["C", 0.5, 0.3333, 0.4854], ["C", 0.6667, 0.6667, 0.4854], ["C", 0.8333, 0.0, 0.4854], ["C", 0.6667, 0.1667, 0.4854], ["C", 0.8333, 0.5, 0.4854], ["C", 0.0, 0.8333, 0.4854], ["C", 0.0, 0.3333, 0.4854], ["Si", 0.1667, 0.6667, 0.4433], ["Si", 0.3333, 0.0, 0.4433], ["Si", 0.1667, 0.1667, 0.4433], ["Si", 0.3333, 0.5, 0.4433], ["Si", 0.5, 0.8333, 0.4433], ["Si", 0.5, 0.3333, 0.4433], ["Si", 0.6667, 0.6667, 0.4433], ["Si", 0.8333, 0.0, 0.4433], ["Si", 0.6667, 0.1667, 0.4433], ["Si", 0.8333, 0.5, 0.4433], ["Si", 0.0, 0.8333, 0.4433], ["Si", 0.0, 0.3333, 0.4433], ["C", 1.0, 0.5, 0.4293], ["C", 0.1667, 0.8333, 0.4293], ["C", 0.0, 0.0, 0.4293], ["C", 0.1667, 0.3333, 0.4293], ["C", 0.3333, 0.6667, 0.4293], ["C", 0.3333, 0.1667, 0.4293], ["C", 0.5, 0.5, 0.4293], ["C", 0.6667, 0.8333, 0.4293], ["C", 0.5, 1.0, 0.4293], ["C", 0.6667, 0.3333, 0.4293], ["C", 0.8333, 0.6667, 0.4293], ["C", 0.8333, 0.1667, 0.4293], ["Si", 1.0, 0.5, 0.3871], ["Si", 0.1667, 0.8333, 0.3871], ["Si", 0.0, 0.0, 0.3871], ["Si", 0.1667, 0.3333, 0.3871], ["Si", 0.3333, 0.6667, 0.3871], ["Si", 0.3333, 0.1667, 0.3871], ["Si", 0.5, 0.5, 0.3871], ["Si", 0.6667, 0.8333, 0.3871], ["Si", 0.5, 1.0, 0.3871], ["Si", 0.6667, 0.3333, 0.3871], ["Si", 0.8333, 0.6667, 0.3871], ["Si", 0.8333, 0.1667, 0.3871], ["C", 0.1667, 0.6667, 0.373], ["C", 0.3333, 0.0, 0.373], ["C", 0.1667, 0.1667, 0.373], ["C", 0.3333, 0.5, 0.373], ["C", 0.5, 0.8333, 0.373], ["C", 0.5, 0.3333, 0.373], ["C", 0.6667, 0.6667, 0.373], ["C", 0.8333, 0.0, 0.373], ["C", 0.6667, 0.1667, 0.373], ["C", 0.8333, 0.5, 0.373], ["C", 0.0, 0.8333, 0.373], ["C", 0.0, 0.3333, 0.373], ["H", 0.1667, 0.6667, 0.3491], ["H", 0.3333, 0.0, 0.3491], ["H", 0.1667, 0.1667, 0.3491], ["H", 0.3333, 0.5, 0.3491], ["H", 0.5, 0.8333, 0.3491], ["H", 0.5, 0.3333, 0.3491], ["H", 0.6667, 0.6667, 0.3491], ["H", 0.8333, 0.0, 0.3491], ["H", 0.6667, 0.1667, 0.3491], ["H", 0.8333, 0.5, 0.3491], ["H", 0.0, 0.8333, 0.3491], ["H", 0.0, 0.3333, 0.3491], ["Si", 0.9949, 0.4967, 0.9991], ["Si", 0.1657, 0.8342, 0.001], ["Si", 0.0044, 0.0055, 0.9992], ["Si", 0.1652, 0.334, 0.9996], ["Si", 0.3343, 0.6645, 0.9997], ["Si", 0.3373, 0.1728, 1.0], ["Si", 0.5044, 0.5037, 0.0003], ["Si", 0.6769, 0.836, 0.9988], ["Si", 0.4944, 0.9954, 0.0004], ["Si", 0.6652, 0.3344, 0.9994], ["Si", 0.8397, 0.6725, 0.9977], ["Si", 0.8278, 0.163, 0.0008], ["C", 0.1665, 0.6665, 0.0133], ["C", 0.3315, 0.0012, 0.0142], ["C", 0.169, 0.1702, 0.0134], ["C", 0.3331, 0.4995, 0.0137], ["C", 0.5035, 0.8323, 0.0125], ["C", 0.5016, 0.3354, 0.0145], ["C", 0.6724, 0.6693, 0.0135], ["C", 0.8376, 0.0018, 0.0145], ["C", 0.661, 0.1654, 0.0139], ["C", 0.8323, 0.5021, 0.013], ["C", 0.0016, 0.837, 0.0137], ["C", 0.9981, 0.3324, 0.0136], ["Si", 0.1665, 0.6665, 0.056], ["Si", 0.3329, 0.0004, 0.0564], ["Si", 0.1668, 0.1674, 0.0561], ["Si", 0.333, 0.4998, 0.0561], ["Si", 0.501, 0.8331, 0.0557], ["Si", 0.5005, 0.3336, 0.0563], ["Si", 0.6684, 0.6673, 0.0558], ["Si", 0.8342, 0.0, 0.0563], ["Si", 0.6653, 0.1665, 0.0561], ["Si", 0.8329, 0.5007, 0.0556], ["Si", 0.9997, 0.8338, 0.0561], ["Si", 0.9999, 0.3333, 0.056], ["C", 0.1667, 0.5, 0.0702], ["C", 0.3333, 0.8333, 0.0702], ["C", 0.1667, 1.0, 0.0702], ["C", 0.3333, 0.3333, 0.0702], ["C", 0.5, 0.6667, 0.0702], ["C", 0.5, 0.1667, 0.0702], ["C", 0.6667, 0.5, 0.0702], ["C", 0.8333, 0.8333, 0.0702], ["C", 0.6667, 1.0, 0.0702], ["C", 0.8333, 0.3333, 0.0702], ["C", 0.0, 0.6667, 0.0702], ["C", 0.0, 0.1667, 0.0702], ["Si", 0.1667, 0.5, 0.1124], ["Si", 0.3333, 0.8333, 0.1124], ["Si", 0.1667, 1.0, 0.1124], ["Si", 0.3333, 0.3333, 0.1124], ["Si", 0.5, 0.6667, 0.1124], ["Si", 0.5, 0.1667, 0.1124], ["Si", 0.6667, 0.5, 0.1124], ["Si", 0.8333, 0.8333, 0.1124], ["Si", 0.6667, 1.0, 0.1124], ["Si", 0.8333, 0.3333, 0.1124], ["Si", 0.0, 0.6667, 0.1124], ["Si", 0.0, 0.1667, 0.1124], ["C", 0.1667, 0.6667, 0.1265], ["C", 0.3333, 0.0, 0.1265], ["C", 0.1667, 0.1667, 0.1265], ["C", 0.3333, 0.5, 0.1265], ["C", 0.5, 0.8333, 0.1265], ["C", 0.5, 0.3333, 0.1265], ["C", 0.6667, 0.6667, 0.1265], ["C", 0.8333, 0.0, 0.1265], ["C", 0.6667, 0.1667, 0.1265], ["C", 0.8333, 0.5, 0.1265], ["C", 0.0, 0.8333, 0.1265], ["C", 0.0, 0.3333, 0.1265], ["Si", 0.1667, 0.6667, 0.1687], ["Si", 0.3333, 0.0, 0.1687], ["Si", 0.1667, 0.1667, 0.1687], ["Si", 0.3333, 0.5, 0.1687], ["Si", 0.5, 0.8333, 0.1687], ["Si", 0.5, 0.3333, 0.1687], ["Si", 0.6667, 0.6667, 0.1687], ["Si", 0.8333, 0.0, 0.1687], ["Si", 0.6667, 0.1667, 0.1687], ["Si", 0.8333, 0.5, 0.1687], ["Si", 0.0, 0.8333, 0.1687], ["Si", 0.0, 0.3333, 0.1687], ["C", 1.0, 0.5, 0.1826], ["C", 0.1667, 0.8333, 0.1826], ["C", 0.0, 0.0, 0.1826], ["C", 0.1667, 0.3333, 0.1826], ["C", 0.3333, 0.6667, 0.1826], ["C", 0.3333, 0.1667, 0.1826], ["C", 0.5, 0.5, 0.1826], ["C", 0.6667, 0.8333, 0.1826], ["C", 0.5, 1.0, 0.1826], ["C", 0.6667, 0.3333, 0.1826], ["C", 0.8333, 0.6667, 0.1826], ["C", 0.8333, 0.1667, 0.1826], ["Si", 1.0, 0.5, 0.2249], ["Si", 0.1667, 0.8333, 0.2249], ["Si", 0.0, 0.0, 0.2249], ["Si", 0.1667, 0.3333, 0.2249], ["Si", 0.3333, 0.6667, 0.2249], ["Si", 0.3333, 0.1667, 0.2249], ["Si", 0.5, 0.5, 0.2249], ["Si", 0.6667, 0.8333, 0.2249], ["Si", 0.5, 1.0, 0.2249], ["Si", 0.6667, 0.3333, 0.2249], ["Si", 0.8333, 0.6667, 0.2249], ["Si", 0.8333, 0.1667, 0.2249], ["C", 0.1667, 0.6667, 0.239], ["C", 0.3333, 0.0, 0.239], ["C", 0.1667, 0.1667, 0.239], ["C", 0.3333, 0.5, 0.239], ["C", 0.5, 0.8333, 0.239], ["C", 0.5, 0.3333, 0.239], ["C", 0.6667, 0.6667, 0.239], ["C", 0.8333, 0.0, 0.239], ["C", 0.6667, 0.1667, 0.239], ["C", 0.8333, 0.5, 0.239], ["C", 0.0, 0.8333, 0.239], ["C", 0.0, 0.3333, 0.239], ["H", 0.1667, 0.6667, 0.2629], ["H", 0.3333, 0.0, 0.2629], ["H", 0.1667, 0.1667, 0.2629], ["H", 0.3333, 0.5, 0.2629], ["H", 0.5, 0.8333, 0.2629], ["H", 0.5, 0.3333, 0.2629], ["H", 0.6667, 0.6667, 0.2629], ["H", 0.8333, 0.0, 0.2629], ["H", 0.6667, 0.1667, 0.2629], ["H", 0.8333, 0.5, 0.2629], ["H", 0.0, 0.8333, 0.2629], ["H", 0.0, 0.3333, 0.2629], ["N", 0.8216, 0.6859, 0.6514], ["O", 0.449, 0.7732, 0.7596], ["O", 0.3899, 0.2294, 0.869], ["O", 0.9812, 0.5244, 0.8098], ["O", 0.8035, 0.1482, 0.9658], ["O", 0.0382, 0.2653, 0.8077], ["Al", 0.4364, 0.9186, 0.7483], ["O", 0.9294, 0.5749, 0.9098], ["O", 0.9918, 0.1538, 0.8682], ["O", 0.0175, 0.0156, 0.9618], ["Al", 0.3806, 0.3874, 0.8805], ["O", 0.7663, 0.235, 0.9143], ["Al", 0.0975, 0.6931, 0.7906], ["O", 0.5959, 0.5174, 0.7039], ["O", 0.8434, 0.8916, 0.844], ["Al", 0.6396, 0.2294, 0.7831], ["Al", 0.5249, 0.9014, 0.6818], ["O", 0.8389, 0.1832, 0.6484], ["Al", 0.0255, 0.6706, 0.9431], ["Al", 0.2307, 0.9035, 0.7125], ["Al", 0.6947, 0.1854, 0.7186], ["O", 0.8314, 0.2974, 0.7737], ["O", 0.0983, 0.8553, 0.8628], ["O", 0.2978, 0.3278, 0.701], ["Ta", 0.5284, 0.9514, 0.8784], ["N", 0.6663, 0.3368, 0.6505], ["O", 0.1874, 0.3362, 0.6488], ["N", 0.0804, 0.7227, 0.6996], ["O", 0.5945, 0.0957, 0.7526], ["Al", 0.6606, 0.4435, 0.7316], ["O", 0.1627, 0.0688, 0.9093], ["Ta", 0.2615, 0.0202, 0.8808], ["N", 0.3412, 0.1894, 0.6527], ["O", 0.168, 0.8395, 0.9625], ["O", 0.1609, 0.3326, 0.9616], ["N", 0.5375, 0.562, 0.8728], ["Al", 0.1429, 0.4833, 0.9423], ["O", 0.4376, 0.0452, 0.8543], ["Al", 0.835, 0.4455, 0.8362], ["Al", 0.1943, 0.1965, 0.9396], ["N", 0.342, 0.1779, 0.9608], ["O", 0.0094, 0.1735, 0.6941], ["N", 0.2555, 0.3939, 0.8527], ["Al", 0.5908, 0.5579, 0.8348], ["O", 0.6945, 0.8679, 0.6498], ["Al", 0.3144, 0.4974, 0.6708], ["O", 0.1058, 0.3427, 0.746], ["N", 0.8753, 0.3554, 0.7073], ["O", 0.9098, 0.3972, 0.8655], ["Al", 0.1141, 0.2181, 0.8379], ["Al", 0.7234, 0.0625, 0.9329], ["O", 0.818, 0.7924, 0.9025], ["Al", 0.4157, 0.6224, 0.7791], ["Ta", 0.3235, 0.5882, 0.8417], ["Al", 0.4336, 0.323, 0.7829], ["O", 0.1941, 0.6602, 0.9204], ["O", 0.6563, 0.3381, 0.9623], ["Al", 0.7896, 0.4017, 0.9307], ["O", 0.2633, 0.8504, 0.8027], ["Al", 0.8405, 0.3497, 0.6656], ["O", 0.2448, 0.5563, 0.8], ["N", 0.9895, 0.4967, 0.961], ["Al", 0.5025, 0.3696, 0.9416], ["Ta", 0.9887, 0.8299, 0.6752], ["O", 0.8624, 0.0345, 0.9175], ["Al", 0.7077, 0.605, 0.8912], ["Al", 0.0616, 0.5427, 0.8888], ["Al", 0.4912, 0.2197, 0.8361], ["Ta", 0.2174, 0.9953, 0.7911], ["Al", 0.261, 0.3201, 0.7407], ["N", 0.0163, 0.8185, 0.7954], ["O", 0.0809, 0.5874, 0.7577], ["O", 0.5965, 0.3569, 0.7656], ["Ta", 0.6572, 0.6843, 0.6784], ["O", 0.1443, 0.8122, 0.6477], ["O", 0.513, 0.5043, 0.9647], ["N", 0.7889, 0.5953, 0.8443], ["N", 0.4957, 0.5094, 0.652], ["Ta", 0.0264, 0.3949, 0.7827], ["O", 0.454, 0.9689, 0.9638], ["Al", 0.8452, 0.9732, 0.8792], ["O", 0.5092, 0.7259, 0.6896], ["O", 0.6536, 0.4477, 0.9148], ["O", 0.3454, 0.345, 0.9188], ["O", 0.8326, 0.834, 0.6978], ["O", 0.8287, 0.5815, 0.7369], ["O", 0.325, 0.6515, 0.9626], ["O", 0.1716, 0.0905, 0.824], ["O", 0.6978, 0.0421, 0.6965], ["O", 0.4625, 0.7831, 0.8583], ["O", 0.1817, 0.6195, 0.8585], ["O", 0.3062, 0.649, 0.6485], ["Ta", 0.9411, 0.7954, 0.8356], ["O", 0.4355, 0.1419, 0.7982], ["Al", 0.1434, 0.6372, 0.6696], ["O", 0.1819, 0.5107, 0.6939], ["Al", 0.8515, 0.0467, 0.6727], ["N", 0.5592, 0.8989, 0.9174], ["O", 0.876, 0.6998, 0.9605], ["O", 0.4925, 0.3808, 0.8196], ["O", 0.6788, 0.2854, 0.823], ["N", 0.0049, 0.008, 0.6515], ["Al", 0.9043, 0.2493, 0.8864], ["Al", 0.3777, 0.7982, 0.9344], ["Al", 0.0413, 0.3415, 0.7084], ["O", 0.2731, 0.94, 0.7509], ["O", 0.7293, 0.0571, 0.8698], ["O", 0.5099, 0.6394, 0.8128], ["O", 0.4033, 0.4612, 0.7626], ["N", 0.9931, 0.4996, 0.6485], ["N", 0.3424, 0.9497, 0.9093], ["Al", 0.9717, 0.5675, 0.7254], ["O", 0.7074, 0.8439, 0.9632], ["O", 0.2643, 0.1881, 0.7649], ["Ta", 0.5106, 0.3342, 0.6727], ["O", 0.0629, 0.3911, 0.9078], ["Al", 0.3224, 0.0078, 0.947], ["Al", 0.1665, 0.1658, 0.6752], ["Al", 0.8541, 0.8812, 0.9391], ["O", 0.1589, 0.0071, 0.697], ["O", 0.4948, 0.9754, 0.6496], ["O", 0.5859, 0.2747, 0.7086], ["O", 0.4019, 0.9104, 0.7078]]}, "structure_after_r2scan": {"lattice_angstrom": [[9.228, 5.328, 0.0], [-9.228, 5.328, 0.0], [0.0, 0.0, 44.782]], "sites_fractional": [["Si", 0.9982, 0.5006, 0.6115], ["Si", 0.1628, 0.8305, 0.6113], ["Si", 0.001, 0.0006, 0.6129], ["Si", 0.1674, 0.332, 0.612], ["Si", 0.3285, 0.6647, 0.6111], ["Si", 0.3333, 0.1675, 0.6137], ["Si", 0.4982, 0.5017, 0.6125], ["Si", 0.6709, 0.8397, 0.6125], ["Si", 0.498, 0.9953, 0.6138], ["Si", 0.6651, 0.3339, 0.6115], ["Si", 0.8302, 0.6665, 0.6126], ["Si", 0.8345, 0.1705, 0.6108], ["C", 0.1657, 0.6671, 0.597], ["C", 0.333, 0.9998, 0.5996], ["C", 0.1669, 0.1658, 0.5983], ["C", 0.3322, 0.5001, 0.598], ["C", 0.4997, 0.8313, 0.5988], ["C", 0.4987, 0.3346, 0.5983], ["C", 0.6651, 0.6692, 0.5987], ["C", 0.8352, 0.0034, 0.5982], ["C", 0.6641, 0.1651, 0.5985], ["C", 0.8309, 0.5006, 0.5977], ["C", 0.9977, 0.8332, 0.598], ["C", 0.0016, 0.3342, 0.5976], ["Si", 0.1663, 0.6666, 0.5554], ["Si", 0.3334, 0.0002, 0.5565], ["Si", 0.1667, 0.1662, 0.5561], ["Si", 0.3332, 0.4999, 0.5557], ["Si", 0.5, 0.8328, 0.5561], ["Si", 0.4996, 0.3335, 0.556], ["Si", 0.6661, 0.667, 0.5561], ["Si", 0.8339, 0.0006, 0.5558], ["Si", 0.6658, 0.1661, 0.556], ["Si", 0.8327, 0.5004, 0.5558], ["Si", 0.9994, 0.8332, 0.5559], ["Si", 0.0006, 0.3334, 0.5557], ["C", 0.1667, 0.5, 0.5418], ["C", 0.3333, 0.8333, 0.5418], ["C", 0.1667, 1.0, 0.5418], ["C", 0.3333, 0.3333, 0.5418], ["C", 0.5, 0.6667, 0.5418], ["C", 0.5, 0.1667, 0.5418], ["C", 0.6667, 0.5, 0.5418], ["C", 0.8333, 0.8333, 0.5418], ["C", 0.6667, 1.0, 0.5418], ["C", 0.8333, 0.3333, 0.5418], ["C", 0.0, 0.6667, 0.5418], ["C", 0.0, 0.1667, 0.5418], ["Si", 0.1667, 0.5, 0.4995], ["Si", 0.3333, 0.8333, 0.4995], ["Si", 0.1667, 1.0, 0.4995], ["Si", 0.3333, 0.3333, 0.4995], ["Si", 0.5, 0.6667, 0.4995], ["Si", 0.5, 0.1667, 0.4995], ["Si", 0.6667, 0.5, 0.4995], ["Si", 0.8333, 0.8333, 0.4995], ["Si", 0.6667, 1.0, 0.4995], ["Si", 0.8333, 0.3333, 0.4995], ["Si", 0.0, 0.6667, 0.4995], ["Si", 0.0, 0.1667, 0.4995], ["C", 0.1667, 0.6667, 0.4854], ["C", 0.3333, 0.0, 0.4854], ["C", 0.1667, 0.1667, 0.4854], ["C", 0.3333, 0.5, 0.4854], ["C", 0.5, 0.8333, 0.4854], ["C", 0.5, 0.3333, 0.4854], ["C", 0.6667, 0.6667, 0.4854], ["C", 0.8333, 0.0, 0.4854], ["C", 0.6667, 0.1667, 0.4854], ["C", 0.8333, 0.5, 0.4854], ["C", 0.0, 0.8333, 0.4854], ["C", 0.0, 0.3333, 0.4854], ["Si", 0.1667, 0.6667, 0.4433], ["Si", 0.3333, 0.0, 0.4433], ["Si", 0.1667, 0.1667, 0.4433], ["Si", 0.3333, 0.5, 0.4433], ["Si", 0.5, 0.8333, 0.4433], ["Si", 0.5, 0.3333, 0.4433], ["Si", 0.6667, 0.6667, 0.4433], ["Si", 0.8333, 0.0, 0.4433], ["Si", 0.6667, 0.1667, 0.4433], ["Si", 0.8333, 0.5, 0.4433], ["Si", 0.0, 0.8333, 0.4433], ["Si", 0.0, 0.3333, 0.4433], ["C", 1.0, 0.5, 0.4293], ["C", 0.1667, 0.8333, 0.4293], ["C", 0.0, 0.0, 0.4293], ["C", 0.1667, 0.3333, 0.4293], ["C", 0.3333, 0.6667, 0.4293], ["C", 0.3333, 0.1667, 0.4293], ["C", 0.5, 0.5, 0.4293], ["C", 0.6667, 0.8333, 0.4293], ["C", 0.5, 1.0, 0.4293], ["C", 0.6667, 0.3333, 0.4293], ["C", 0.8333, 0.6667, 0.4293], ["C", 0.8333, 0.1667, 0.4293], ["Si", 1.0, 0.5, 0.3871], ["Si", 0.1667, 0.8333, 0.3871], ["Si", 0.0, 0.0, 0.3871], ["Si", 0.1667, 0.3333, 0.3871], ["Si", 0.3333, 0.6667, 0.3871], ["Si", 0.3333, 0.1667, 0.3871], ["Si", 0.5, 0.5, 0.3871], ["Si", 0.6667, 0.8333, 0.3871], ["Si", 0.5, 1.0, 0.3871], ["Si", 0.6667, 0.3333, 0.3871], ["Si", 0.8333, 0.6667, 0.3871], ["Si", 0.8333, 0.1667, 0.3871], ["C", 0.1667, 0.6667, 0.373], ["C", 0.3333, 0.0, 0.373], ["C", 0.1667, 0.1667, 0.373], ["C", 0.3333, 0.5, 0.373], ["C", 0.5, 0.8333, 0.373], ["C", 0.5, 0.3333, 0.373], ["C", 0.6667, 0.6667, 0.373], ["C", 0.8333, 0.0, 0.373], ["C", 0.6667, 0.1667, 0.373], ["C", 0.8333, 0.5, 0.373], ["C", 0.0, 0.8333, 0.373], ["C", 0.0, 0.3333, 0.373], ["H", 0.1667, 0.6667, 0.3491], ["H", 0.3333, 0.0, 0.3491], ["H", 0.1667, 0.1667, 0.3491], ["H", 0.3333, 0.5, 0.3491], ["H", 0.5, 0.8333, 0.3491], ["H", 0.5, 0.3333, 0.3491], ["H", 0.6667, 0.6667, 0.3491], ["H", 0.8333, 0.0, 0.3491], ["H", 0.6667, 0.1667, 0.3491], ["H", 0.8333, 0.5, 0.3491], ["H", 0.0, 0.8333, 0.3491], ["H", 0.0, 0.3333, 0.3491], ["Si", 0.9948, 0.4946, 0.9993], ["Si", 0.1657, 0.832, 0.001], ["Si", 0.0041, 0.0034, 0.9994], ["Si", 0.1653, 0.3318, 0.9999], ["Si", 0.334, 0.6626, 0.0], ["Si", 0.3372, 0.1703, 0.0001], ["Si", 0.5042, 0.5017, 0.0002], ["Si", 0.6764, 0.8344, 0.999], ["Si", 0.4949, 0.9938, 0.0005], ["Si", 0.6653, 0.3325, 0.9996], ["Si", 0.8391, 0.6706, 0.9979], ["Si", 0.8277, 0.1608, 0.0008], ["C", 0.1664, 0.6648, 0.0135], ["C", 0.3316, 0.9993, 0.0142], ["C", 0.1691, 0.1681, 0.0135], ["C", 0.3333, 0.4978, 0.0138], ["C", 0.5034, 0.8308, 0.0126], ["C", 0.5015, 0.3337, 0.0146], ["C", 0.6716, 0.6676, 0.0135], ["C", 0.8374, 0.0003, 0.0146], ["C", 0.6616, 0.164, 0.0139], ["C", 0.8323, 0.5006, 0.0131], ["C", 0.0017, 0.8352, 0.0137], ["C", 0.998, 0.3303, 0.0136], ["Si", 0.1664, 0.6661, 0.056], ["Si", 0.3328, 0.0001, 0.0564], ["Si", 0.1668, 0.167, 0.0561], ["Si", 0.3331, 0.4994, 0.0561], ["Si", 0.5011, 0.8328, 0.0557], ["Si", 0.5004, 0.3332, 0.0563], ["Si", 0.6683, 0.6669, 0.0558], ["Si", 0.8343, 0.9998, 0.0562], ["Si", 0.6652, 0.1661, 0.0561], ["Si", 0.8327, 0.5004, 0.0557], ["Si", 0.9997, 0.8335, 0.0561], ["Si", 0.9997, 0.3328, 0.0559], ["C", 0.1667, 0.5, 0.0702], ["C", 0.3333, 0.8333, 0.0702], ["C", 0.1667, 1.0, 0.0702], ["C", 0.3333, 0.3333, 0.0702], ["C", 0.5, 0.6667, 0.0702], ["C", 0.5, 0.1667, 0.0702], ["C", 0.6667, 0.5, 0.0702], ["C", 0.8333, 0.8333, 0.0702], ["C", 0.6667, 1.0, 0.0702], ["C", 0.8333, 0.3333, 0.0702], ["C", 0.0, 0.6667, 0.0702], ["C", 0.0, 0.1667, 0.0702], ["Si", 0.1667, 0.5, 0.1124], ["Si", 0.3333, 0.8333, 0.1124], ["Si", 0.1667, 1.0, 0.1124], ["Si", 0.3333, 0.3333, 0.1124], ["Si", 0.5, 0.6667, 0.1124], ["Si", 0.5, 0.1667, 0.1124], ["Si", 0.6667, 0.5, 0.1124], ["Si", 0.8333, 0.8333, 0.1124], ["Si", 0.6667, 1.0, 0.1124], ["Si", 0.8333, 0.3333, 0.1124], ["Si", 0.0, 0.6667, 0.1124], ["Si", 0.0, 0.1667, 0.1124], ["C", 0.1667, 0.6667, 0.1265], ["C", 0.3333, 0.0, 0.1265], ["C", 0.1667, 0.1667, 0.1265], ["C", 0.3333, 0.5, 0.1265], ["C", 0.5, 0.8333, 0.1265], ["C", 0.5, 0.3333, 0.1265], ["C", 0.6667, 0.6667, 0.1265], ["C", 0.8333, 0.0, 0.1265], ["C", 0.6667, 0.1667, 0.1265], ["C", 0.8333, 0.5, 0.1265], ["C", 0.0, 0.8333, 0.1265], ["C", 0.0, 0.3333, 0.1265], ["Si", 0.1667, 0.6667, 0.1687], ["Si", 0.3333, 0.0, 0.1687], ["Si", 0.1667, 0.1667, 0.1687], ["Si", 0.3333, 0.5, 0.1687], ["Si", 0.5, 0.8333, 0.1687], ["Si", 0.5, 0.3333, 0.1687], ["Si", 0.6667, 0.6667, 0.1687], ["Si", 0.8333, 0.0, 0.1687], ["Si", 0.6667, 0.1667, 0.1687], ["Si", 0.8333, 0.5, 0.1687], ["Si", 0.0, 0.8333, 0.1687], ["Si", 0.0, 0.3333, 0.1687], ["C", 1.0, 0.5, 0.1826], ["C", 0.1667, 0.8333, 0.1826], ["C", 0.0, 0.0, 0.1826], ["C", 0.1667, 0.3333, 0.1826], ["C", 0.3333, 0.6667, 0.1826], ["C", 0.3333, 0.1667, 0.1826], ["C", 0.5, 0.5, 0.1826], ["C", 0.6667, 0.8333, 0.1826], ["C", 0.5, 1.0, 0.1826], ["C", 0.6667, 0.3333, 0.1826], ["C", 0.8333, 0.6667, 0.1826], ["C", 0.8333, 0.1667, 0.1826], ["Si", 1.0, 0.5, 0.2249], ["Si", 0.1667, 0.8333, 0.2249], ["Si", 0.0, 0.0, 0.2249], ["Si", 0.1667, 0.3333, 0.2249], ["Si", 0.3333, 0.6667, 0.2249], ["Si", 0.3333, 0.1667, 0.2249], ["Si", 0.5, 0.5, 0.2249], ["Si", 0.6667, 0.8333, 0.2249], ["Si", 0.5, 1.0, 0.2249], ["Si", 0.6667, 0.3333, 0.2249], ["Si", 0.8333, 0.6667, 0.2249], ["Si", 0.8333, 0.1667, 0.2249], ["C", 0.1667, 0.6667, 0.239], ["C", 0.3333, 0.0, 0.239], ["C", 0.1667, 0.1667, 0.239], ["C", 0.3333, 0.5, 0.239], ["C", 0.5, 0.8333, 0.239], ["C", 0.5, 0.3333, 0.239], ["C", 0.6667, 0.6667, 0.239], ["C", 0.8333, 0.0, 0.239], ["C", 0.6667, 0.1667, 0.239], ["C", 0.8333, 0.5, 0.239], ["C", 0.0, 0.8333, 0.239], ["C", 0.0, 0.3333, 0.239], ["H", 0.1667, 0.6667, 0.2629], ["H", 0.3333, 0.0, 0.2629], ["H", 0.1667, 0.1667, 0.2629], ["H", 0.3333, 0.5, 0.2629], ["H", 0.5, 0.8333, 0.2629], ["H", 0.5, 0.3333, 0.2629], ["H", 0.6667, 0.6667, 0.2629], ["H", 0.8333, 0.0, 0.2629], ["H", 0.6667, 0.1667, 0.2629], ["H", 0.8333, 0.5, 0.2629], ["H", 0.0, 0.8333, 0.2629], ["H", 0.0, 0.3333, 0.2629], ["N", 0.8206, 0.6818, 0.6512], ["O", 0.4474, 0.7624, 0.7597], ["O", 0.3967, 0.2238, 0.8697], ["O", 0.9825, 0.513, 0.8104], ["O", 0.8019, 0.1434, 0.9658], ["O", 0.0391, 0.2542, 0.8078], ["Al", 0.436, 0.9082, 0.7482], ["O", 0.9277, 0.5663, 0.9099], ["O", 0.9897, 0.1454, 0.8686], ["O", 0.018, 0.012, 0.9619], ["Al", 0.3833, 0.3799, 0.8808], ["O", 0.7637, 0.2259, 0.9145], ["Al", 0.097, 0.6816, 0.7912], ["O", 0.5956, 0.5096, 0.7041], ["O", 0.8435, 0.8815, 0.8445], ["Al", 0.6402, 0.2185, 0.7834], ["Al", 0.526, 0.8969, 0.6812], ["O", 0.8383, 0.1807, 0.6483], ["Al", 0.0237, 0.6651, 0.943], ["Al", 0.2315, 0.8971, 0.7124], ["Al", 0.6947, 0.1778, 0.7187], ["O", 0.8314, 0.2853, 0.7743], ["O", 0.0972, 0.8428, 0.8642], ["O", 0.2961, 0.3152, 0.7016], ["Ta", 0.5268, 0.9415, 0.8785], ["N", 0.6663, 0.3347, 0.6507], ["O", 0.187, 0.3332, 0.6487], ["N", 0.0799, 0.7158, 0.7], ["O", 0.5941, 0.0859, 0.7526], ["Al", 0.6584, 0.4343, 0.7319], ["O", 0.1661, 0.0653, 0.9092], ["Ta", 0.2631, 0.0138, 0.8808], ["N", 0.3402, 0.1864, 0.6525], ["O", 0.1682, 0.8349, 0.9623], ["O", 0.1613, 0.3291, 0.9619], ["N", 0.5374, 0.5558, 0.8724], ["Al", 0.1417, 0.4785, 0.9427], ["O", 0.4337, 0.0333, 0.8541], ["Al", 0.8355, 0.4356, 0.8366], ["Al", 0.195, 0.1927, 0.9397], ["N", 0.342, 0.174, 0.9608], ["O", 0.0081, 0.1673, 0.6941], ["N", 0.2559, 0.3828, 0.8533], ["Al", 0.5921, 0.5488, 0.8346], ["O", 0.6938, 0.8638, 0.6502], ["Al", 0.3143, 0.4949, 0.6699], ["O", 0.1064, 0.334, 0.746], ["N", 0.8756, 0.3499, 0.7076], ["O", 0.9101, 0.3878, 0.866], ["Al", 0.1133, 0.2078, 0.8386], ["Al", 0.7208, 0.0516, 0.9335], ["O", 0.8178, 0.7846, 0.9028], ["Al", 0.4161, 0.6119, 0.7791], ["Ta", 0.3252, 0.5766, 0.8419], ["Al", 0.4333, 0.3118, 0.7832], ["O", 0.1929, 0.6543, 0.9202], ["O", 0.6561, 0.3347, 0.9625], ["Al", 0.7874, 0.3934, 0.9308], ["O", 0.2645, 0.8391, 0.8024], ["Al", 0.8403, 0.3462, 0.6657], ["O", 0.2458, 0.5446, 0.8003], ["N", 0.9882, 0.4926, 0.9612], ["Al", 0.502, 0.3645, 0.9419], ["Ta", 0.9867, 0.8224, 0.6756], ["O", 0.8607, 0.026, 0.9177], ["Al", 0.7066, 0.5973, 0.8911], ["Al", 0.0616, 0.5344, 0.889], ["Al", 0.4922, 0.2101, 0.8364], ["Ta", 0.2185, 0.9847, 0.7914], ["Al", 0.2603, 0.3087, 0.741], ["N", 0.018, 0.8076, 0.7964], ["O", 0.0791, 0.5768, 0.7581], ["O", 0.5956, 0.3446, 0.7657], ["Ta", 0.6554, 0.6773, 0.6787], ["O", 0.1429, 0.8071, 0.6478], ["O", 0.5131, 0.5003, 0.9647], ["N", 0.7896, 0.5855, 0.8451], ["N", 0.4946, 0.5049, 0.6522], ["Ta", 0.0267, 0.3834, 0.7828], ["O", 0.4552, 0.9667, 0.9639], ["Al", 0.8436, 0.9641, 0.8795], ["O", 0.5094, 0.7211, 0.6897], ["O", 0.6513, 0.4393, 0.9146], ["O", 0.3458, 0.3413, 0.919], ["O", 0.8313, 0.8184, 0.6991], ["O", 0.8268, 0.5707, 0.7379], ["O", 0.3228, 0.6474, 0.963], ["O", 0.1713, 0.0786, 0.8253], ["O", 0.6987, 0.0365, 0.6963], ["O", 0.4641, 0.7745, 0.8581], ["O", 0.1837, 0.6079, 0.859], ["O", 0.3058, 0.6464, 0.6484], ["Ta", 0.9426, 0.7866, 0.8367], ["O", 0.435, 0.1309, 0.7987], ["Al", 0.1433, 0.6335, 0.6695], ["O", 0.1827, 0.5048, 0.6938], ["Al", 0.8519, 0.0448, 0.6718], ["N", 0.5565, 0.8876, 0.9174], ["O", 0.8757, 0.698, 0.9606], ["O", 0.4938, 0.3707, 0.8198], ["O", 0.6794, 0.2754, 0.8234], ["N", 0.0032, 0.0036, 0.6519], ["Al", 0.904, 0.2408, 0.8872], ["Al", 0.3764, 0.7921, 0.9347], ["Al", 0.0429, 0.3358, 0.7084], ["O", 0.2733, 0.9315, 0.7509], ["O", 0.7268, 0.0469, 0.8702], ["O", 0.5122, 0.6297, 0.8125], ["O", 0.4037, 0.4498, 0.7627], ["N", 0.9918, 0.4967, 0.6488], ["N", 0.3457, 0.9458, 0.9094], ["Al", 0.9705, 0.5595, 0.7259], ["O", 0.708, 0.8427, 0.9633], ["O", 0.2624, 0.1772, 0.7657], ["Ta", 0.5097, 0.3277, 0.6727], ["O", 0.0615, 0.3833, 0.9086], ["Al", 0.3232, 0.0041, 0.9469], ["Al", 0.1664, 0.1594, 0.6753], ["Al", 0.8544, 0.873, 0.9397], ["O", 0.1586, 0.9997, 0.6969], ["O", 0.4954, 0.974, 0.6496], ["O", 0.5852, 0.2667, 0.7088], ["O", 0.4026, 0.9033, 0.7077]]}, "definitions": "The barrier for holes is the channel's valence edge less the insulator's, and that for electrons is the insulator's conduction edge less the channel's. By our own rule, the glass's valence edge passes over one filled level for every 20 anions, which in oxides usually puts it 0.2 to 0.7 eV under the highest, and with nitrogen can put it further. Its conduction edge passes over up to as many empty levels that are spread over fewer than ten atoms.", "run_times": ["r²SCAN and HSE06 on the channel's crystal (8 atoms): 8 s on 16 vCPUs (Intel Xeon).", "melt, quench and vibrations of the glass with PET-MAD, 6 runs (117 atoms): 1,070 to 2,501 s each on 4 vCPUs (AMD EPYC, Intel Xeon).", "r²SCAN relaxation of the glass in the DFT code, 6 runs (117 atoms): 149 to 456 s each on 16 vCPUs (Intel Xeon).", "levels of the glass in the DFT code, once with HSE06 and twice with dielectric-dependent PBE0, 6 runs (117 atoms): 219 to 464 s each on 16 vCPUs (Intel Xeon).", "melt and quench of the insulator on the channel with PET-MAD, 10 runs (291 atoms): 753 to 1,647 s each on 16 vCPUs (AMD EPYC, Intel Xeon).", "r²SCAN relaxation of the stack in the DFT code, 10 runs (387 atoms): 202 to 472 s each on 16 vCPUs (Intel Xeon)."]}